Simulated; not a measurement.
{"formula": "PrNi2Si2", "space_group": "I4/mmm", "property": "plasma frequency and Fermi velocity", "method": {"name": "r²SCAN", "program": "Our DFT code and BoltzTraP2 26.3.1", "known_error": "In our tests on 28 metals, its plasma frequencies missed the measured ones by 13% in the median and were mostly too high, most of all in the magnets Fe and FeSn, at 1.7 and 2.6 times the measured."}, "notes": ["BoltzTraP2 interpolated the bands from 264 irreducible k-points. The sums over the Fermi surface are at 300 K, without spin–orbit coupling. The plasma frequency is Drude's, unscreened. All electrons are taken to have one mean free path λ, which isn't calculated. Correlations that make electrons heavier are left out.", "The remaining notes are on the crystal's structure and ground state.", "Pr is calculated as trivalent, with its 4f electrons held in the core, so their moment and levels are left out. Its PAW file is pslibrary's, regenerated with an added f projector that was set by agreement with VASP."], "values": {"plasma_frequency_eV": 4.83, "rms_fermi_velocity_1e5_m_per_s": 4.83, "resistivity_times_mean_free_path_1e-16_ohm_m2": 11.2, "lowest_plasma_frequency_eV": 4.45, "highest_plasma_frequency_eV": 5.51, "resistivity_times_mean_free_path_along_best_axis_1e-16_ohm_m2": 9.79, "resistivity_times_mean_free_path_along_worst_axis_1e-16_ohm_m2": 12.1}, "structure": {"cell": {"a": 4.053, "c": 9.642}, "sites": [["Pr", "2a", 0, 0, 0], ["Ni", "4d", 0, 0.5, 0.25], ["Si", "4e", 0, 0, 0.3669]], "relaxed_in": "r²SCAN", "starting_structure": "a measured one from the Crystallography Open Database"}, "ground_state": {"method": "r²SCAN", "program": "our DFT code", "energy_above_hull_meV_per_atom": 0, "magnetic_order_without_4f_moments": "none"}, "notes_on_the_results": {"notes": ["The plasma frequency is 4.45 eV in the ab plane and 5.51 along c, with a root mean square of 4.83.", "The resistivity times λ is 12.1 × 10⁻¹⁶ Ω m² in the ab plane and 9.79 along c, with a harmonic mean of 11.2."]}, "run_times": {"this_property": ["Our DFT code, r²SCAN single point with band energies, 3 runs (5 atoms, 576 k-points): from 8 s (bands at 100 k-points) to 13 s (bands at 320 k-points) on 4 vCPUs (AMD EPYC), summing to 33 s.", "BoltzTraP2, band interpolation and Boltzmann transport, 2 runs (5 atoms, 4 bands): 6 s (100 irreducible k-points) and 7 s (264 irreducible k-points) on 4 vCPUs (AMD EPYC).", "Together these used 3.1 vCPU-minutes."]}}